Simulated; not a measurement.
{"formula": "MnAl2Se3S", "space_group": "P1", "property": "surface energy and band edges", "of": {"face": "(1 -1 0)", "terminations": ["MnAlSeS, with Se at 1.96 Å beneath it as cut", "AlSe, with Se at 0.14 Å beneath it as cut"]}, "method": {"name": "r²SCAN on a slab", "program": "dft"}, "notes": ["The cut breaks 2.4 Al–S (2.27 Å), 2.4 Al–Se (2.40 Å) and 2.4 Mn–Se (2.55 Å) bonds per nm², for the two new faces together.", "The slab's two sides differ, so its energy and stress are their means, and any pair of numbers is in the order of the terminations.", "The slab is bare and stoichiometric. A learned potential (PET-OMat) chose its cut.", "The remaining notes are on the crystal's structure and ground state.", "r²SCAN can choose the wrong magnetic order, or give one to a crystal that really has none."], "caution": "Some of these results are doubtful; see the notes after them.", "structure": {"cell": {"a": 5.628, "b": 5.679, "c": 6.631, "alpha": 115.28, "beta": 114.29, "gamma": 90.54}, "sites": [["Mn", "1a", 0, 0, 0], ["Al", "1a", 0.2418, 0.7312, 0.4868], ["Al", "1a", 0.4846, 0.4861, 0.9951], ["Se", "1a", 0.1123, 0.5899, 0.7261], ["Se", "1a", 0.6003, 0.1188, 0.7272], ["Se", "1a", 0.8598, 0.8613, 0.2601], ["S", "1a", 0.3692, 0.389, 0.2463]], "relaxed_in": "r²SCAN", "starting_structure": "a calculated one from the Open Quantum Materials Database", "slab": {"atoms": 70, "thickness_A": 20.1, "surface_cell": {"a": 6.67, "b": 13.04, "gamma": 102.9}}}, "values": {"mean_surface_energy_J_per_m2": null, "ionisation_energy_eV": null, "electron_affinity_eV": null}, "ground_state": {"method": "r²SCAN", "program": "dft", "energy_above_hull_meV_per_atom": 3, "magnetic_order": "antiferromagnetic"}, "notes_on_the_results": {"notes": ["As cut, the slab has an electric field inside, from a polar cut or from charge that passes between its sides, and it wasn't relaxed. Another termination of this face needn't have one. Such a field tilts a slab's levels, and makes its energy depend on its thickness. So its figures are unreliable, and none is given as a value.", "The remaining notes are on the crystal's structure and ground state.", "Without a U, the gap in r²SCAN of a compound with moments on an open d shell can be several times too narrow."], "on_the_method": {"known_error": "None applies, since it gives no value."}}, "run_times": {"this_property": ["The learned potential PET-OMat, first guess at the structure, which DFT may not use (14 atoms): 10 s on 4 vCPUs (AMD EPYC).", "The learned potential PET-OMat, screening and relaxations of candidate slabs, 6 runs (at most 96 atoms): from 65 s (1 face) to 3.5 min (13 faces) on 16 vCPUs, summing to 12 min.", "r²SCAN single point, 34 runs (spin-polarised): from 7 s (14 atoms, 40 k-points) to 8.9 min (70 atoms, 45 k-points, cell with vacuum) on 16 vCPUs, summing to 85 min.", "r²SCAN relaxation in a fixed cell, 2 runs (4 k-points, spin-polarised, cell with vacuum): 77 s (56 atoms, 6 steps) and 3.7 min (84 atoms, 7 steps) on 16 vCPUs.", "r²SCAN single point with band energies (84 atoms, 9 k-points, bands at 14 k-points, spin-polarised, cell with vacuum): 6.3 min on 16 vCPUs (AMD EPYC).", "r²SCAN single point with band energies (14 atoms, 24 k-points, bands at 1 k-point, spin-polarised): 17 s on 4 vCPUs (AMD EPYC).", "HSE06 single point with band energies (14 atoms, 24 k-points, bands at 5 k-points, spin-polarised): 54 s on 16 vCPUs (AMD EPYC).", "HSE06 single point (56 atoms, 4 k-points, spin-polarised, cell with vacuum): 5.5 min on 16 vCPUs (AMD EPYC).", "Together these used 31 vCPU-hours.", "These runs were for 10 cuts of its faces together."]}}